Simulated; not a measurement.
{"formula": "BaYCuTe3", "space_group": "Cmcm", "property": "point defect", "of": {"defect": "Ba vacancy"}, "method": {"name": "HSE06 supercell at one k-point, with the atoms held where r²SCAN+rVV10 left them after a search in PBEsol, and corrected for its size", "program": "VASP 6.6.1, with our DFT code for the band gap and the permittivities, and pydefect 0.10.1 for the correction"}, "notes": ["Charges from +2 to −2 were calculated, in a supercell of 48 atoms whose images lie 9.9 Å apart. There, at one mean-value k-point, away from Γ, VASP relaxed 19 defect structures with PBEsol, and then, with r²SCAN+rVV10, the best at each charge that the defect held. A relaxation stops, often at its first step in the second functional, once it is predicted to gain under 4 meV more in the first or 8 meV in the second, and that gain is counted. One that runs out of steps may have up to 50 meV left. The size correction (after Kumagai and Oba) uses a static permittivity of 13.5 to 17.6 by axis.", "A shallow level's depth isn't the hybrid's own, since the model takes its mass and permittivity from the study in r²SCAN.", "The remaining notes are on the crystal's structure and ground state.", "r²SCAN+rVV10 puts Cu's and Ag's filled d levels too high, so such a compound's gap is typically 0.6 to 1.1 eV too narrow, and can close.", "With spin–orbit coupling a gap in r²SCAN+rVV10 is usually too narrow, so it needn't be nearer the real one than the gap without."], "caution": "Some of these results are doubtful; see the notes after them.", "values": {"host_band_gap_eV": 1.16, "stable_charges": [0, -1, -2], "transition_levels": [{"charges": "0/-1", "above_valence_band_eV": 0.02, "below_conduction_band_eV": 1.14, "kind": "shallow acceptor"}, {"charges": "-1/-2", "above_valence_band_eV": 0.09, "below_conduction_band_eV": 1.07, "kind": "shallow acceptor"}]}, "structure": {"cell": {"a": 4.41, "b": 14.79, "c": 11.355}, "sites": [["Ba", "4c", 0, 0.2507, 0.25], ["Y", "4a", 0, 0, 0], ["Cu", "4c", 0, 0.5334, 0.25], ["Te", "4c", 0, 0.9306, 0.25], ["Te", "8f", 0, 0.3625, 0.5613]], "relaxed_in": "r²SCAN+rVV10", "starting_structure": "a measured one from the Crystallography Open Database"}, "ground_state": {"method": "r²SCAN+rVV10", "program": "our DFT code", "energy_above_hull_meV_per_atom": 0, "magnetic_order": "none"}, "notes_on_the_results": {"notes": ["VASP then ran HSE06 on two of the defect's structures and on the perfect cell, with the atoms held. Those are the states that were stable in r²SCAN or might become so, and the hybrid hasn't tested any other charge. The valence-band top is the perfect cell's highest level, moved by r²SCAN's step from its k-point to the true top, and the gap of 1.2 eV is HSE06's by our DFT code. These values leave out spin–orbit coupling, which narrows the ground state's gap by 0.19 eV.", "As the Fermi level rises through the gap, the defect's charge goes from 0 to −1, then −2. (0/−1) is shallow: no deeper state of its hole was found, and a hydrogen-like model with a calculated band mass of 0.41 free-electron masses binds it by roughly 0.023 eV. (−1/−2) is shallow: no deeper state of its hole was found, and a hydrogen-like model with a calculated band mass of 0.41 free-electron masses binds it by roughly 0.094 eV. No positive state was found to be stable in the gap.", "Counting from the valence-band top, the study from r²SCAN+rVV10's energies, in the same gap, has (0/−1) shallow, about 0.023 eV from the valence-band top by a hydrogen-like model; (−1/−2) shallow, about 0.094 eV from the valence-band top by a hydrogen-like model.", "At a charge of −2, its 8 nearest Te (at first 3.46 to 3.90 Å away) move by under 0.05 Å on average, and its 3 nearest Cu (at first 3.90 to 4.18 Å away) move about 0.05 Å outwards.", "In HSE06 some of the charge is in a band at a charge of −1, so that state is left out.", "At a charge of +2 at least one starting structure didn't settle, or rearranged the whole cell, and is left out. At a charge of 0 or above, the vacancy's holes can bond the anions around it in many ways. So further starting structures brought those anions together, or moved one towards the empty site. The most promising new structures, if any, were also relaxed in r²SCAN+rVV10, and count where it finds them clearly lower. A still lower one isn't ruled out.", "These further numbers aren't settled. A state at a charge of −1 isn't counted, since some of the charge is in a band. If it is counted, then by HSE06's own states, at −1 and −2, (−1/−2) lies 0.17 eV above the valence-band top. The energy of so spread a hole depends on the cell. At its one k-point, the perfect crystal's highest filled level lies 0.28 eV below the valence-band top, and the hole gains up to 0.09 eV by exchange with itself."], "on_the_method": {"known_error": "This sort of defect wasn't checked systematically, but donors' levels deeper than 0.1 eV were 0.3 eV from measured ones on average, and anion vacancies' 0.5 eV."}}, "run_times": {"this_property": ["Our DFT code, r²SCAN single point, 2 runs (12 atoms): 10 s (24 k-points) and 18 s (120 k-points) on 4 vCPUs (AMD EPYC).", "Our DFT code, r²SCAN single point with band energies (12 atoms, 80 k-points, bands at 82 k-points): 15 s on 16 vCPUs (AMD EPYC).", "Our DFT code, r²SCAN single point with band energies (12 atoms, 80 k-points, bands at 17 k-points): 11 s on 4 vCPUs (AMD EPYC).", "Our DFT code, HSE06 single point with band energies (12 atoms, 48 k-points, bands at 1 k-point): 3.0 min on 16 vCPUs (AMD EPYC).", "Our DFT code, HSE06 single point (12 atoms, 48 k-points): 2.6 min on 16 vCPUs (AMD EPYC).", "Our DFT code, r²SCAN single point with band energies (12 atoms, 81 k-points, bands at 4 k-points): 20 s on 4 vCPUs (AMD EPYC).", "Our DFT code, r²SCAN DFPT Γ-point phonons, permittivity and Born charges with their ground state (12 atoms, 80 k-points, 605-point k-mesh for the density and further k-points of its own for the field's response): 2.7 min on 16 vCPUs (AMD EPYC).", "pydefect, finite-size charge corrections, 11 runs: 2 to 3 s each on 4 vCPUs (AMD EPYC), summing to 29 s.", "Its runs, timed or not, include those on the perfect crystal, and the semilocal search for the defect's structures."]}}